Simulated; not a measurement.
{"formula": "Cu4O(AsO4)2", "space_group": "P-1", "property": "relaxed structure and formation energy", "method": {"name": "r²SCAN", "program": "dft", "known_error": "On oxides and halides in our tests, it missed measured formation enthalpies by 0.07 eV per atom and volumes by 1% on average. Its competing phases and elements may have used any of our builds. Put on one zero, their energies agreed within 0.13 meV per atom in nine of ten, but about one magnetic run in fifty ended in another state."}, "notes": ["A learned potential took the relaxation's first steps, and DFT finished it. No distortion of lower symmetry was looked for, except any that an order of spins or orbitals brings, so the crystal may be unstable against one.", "The hull is built from a list of measured and predicted phases of these elements, in the same method. Most of those were relaxed by a learned potential and then loosely by DFT, which in a few left the potential's cell as it was.", "In our tests the cohesive energies of 22 transition metals missed by 0.4 eV per atom on average, and a compound carries its elements' errors in proportion.", "A label such as Cu1 counts that element's sites, in the structure's order.", "The formation energy is relative to fcc Cu, black As (not its usual form) and O₂ molecules.", "Its gap is called direct or indirect in the zone of the magnetic cell, which is twice as large as the crystal's primitive cell and folds its bands.", "r²SCAN can choose the wrong magnetic order, or give one to a crystal that really has none."], "caution": "Some of these results are doubtful; see the notes after them.", "values": {"formation_energy_eV_per_atom": -1.023, "energy_above_hull_meV_per_atom": 14, "cohesive_energy_eV_per_atom": 4.15, "band_gap_eV": 1.24, "gap_is_direct": false, "least_direct_gap_eV": 1.27, "density_g_per_cm3": 5.01, "volume_Å3_per_atom": 12.1, "magnetic_order": "antiferromagnetic", "kind_of_order_is_decided_in_this_method": true, "net_moment_μB_per_formula_unit": 0.0, "dimensions_of_bonding": 3, "is_polar": false, "nearest_neighbours_Å": {"As–O": 1.67, "Cu–O": 1.91}, "neighbours": {"Cu1": "5 O (4 at 1.92 to 2.00 and 1 at 2.43 Å)", "Cu2": "6 O (4 at 1.92 to 1.99 and 2 at 2.44 to 2.49 Å)", "Cu3": "4 O (3 at 1.93 and 1 at 1.94 Å) [CuO₄ square, angles 83 to 98°]", "Cu4": "5 O at 1.91 to 2.27 Å [distorted CuO₅ trigonal bipyramid; 1 more O at 2.82 Å]", "As1 and As2": "4 O at 1.67 to 1.74 Å [AsO₄ tetrahedron, angles 102 to 115°]", "O1, O2, O6 and O8": "1 As at 1.70 to 1.74 Å and 2 Cu at 1.93 to 2.04 Å", "O3, O5, O7 and O9": "1 As at 1.67 to 1.70 Å and 2 Cu (1 at 1.93 to 2.00 and 1 at 2.27 to 2.49 Å)", "O4": "4 Cu (1 at 1.91, 2 at 1.92 and 1 at 1.94 Å)"}, "shortest_distances_of_other_pairs_Å": {"Cu–Cu": 2.82}, "lowest_mixture_of_other_formulas": [{"formula": "Cu3(AsO4)2", "space_group": "P-1", "share_of_atoms": 0.867, "formation_energy_eV_per_atom": -1.077, "structure_is_from": "the Materials Project"}, {"formula": "CuO", "space_group": "C2/c", "share_of_atoms": 0.133, "formation_energy_eV_per_atom": -0.771, "structure_is_from": "the Materials Project"}], "energy_above_that_mixture_meV_per_atom": 14}, "measured": ["Measured at an unlisted temperature: a = 6.415 Å, b = 7.655 Å, c = 8.224 Å, α = 98.52°, β = 112.39° and γ = 98.38° (Zeitschrift für Naturforschung B 51, 1279, 1996; COD 2002789). The relaxed volume is 0.8% larger. In the measured cell, the relaxed fractional coordinates put every atom within 0.08 Å of its measured place.", "Measured: volume 12.00 Å³/atom (diffraction)."], "structure": {"cell": {"a": 6.386, "b": 7.708, "c": 8.275, "alpha": 99.44, "beta": 112.18, "gamma": 97.86}, "sites": [["Cu", "2i", 0.0946, 0.3534, 0.2328], ["Cu", "2i", 0.1441, 0.8795, 0.5856], ["Cu", "2i", 0.3468, 0.8323, 0.0516], ["Cu", "2i", 0.3797, 0.614, 0.7565], ["As", "2i", 0.1307, 0.2354, 0.8506], ["As", "2i", 0.4993, 0.7109, 0.4144], ["O", "2i", 0.0057, 0.9282, 0.345], ["O", "2i", 0.0332, 0.7671, 0.0287], ["O", "2i", 0.1689, 0.4419, 0.8133], ["O", "2i", 0.1971, 0.7803, 0.792], ["O", "2i", 0.2286, 0.3072, 0.4696], ["O", "2i", 0.3422, 0.7217, 0.5401], ["O", "2i", 0.3753, 0.1816, 0.9874], ["O", "2i", 0.3764, 0.5089, 0.2523], ["O", "2i", 0.5014, 0.1196, 0.6903]], "relaxed_in": "r²SCAN", "before_relaxation": {"source": "a measured one from the Crystallography Open Database", "space_group": "P-1", "cell": {"a": 6.415, "b": 7.655, "c": 8.224, "alpha": 98.52, "beta": 112.39, "gamma": 98.38}, "sites": [["Cu", "2i", 0.0942, 0.3575, 0.2336], ["Cu", "2i", 0.1444, 0.8782, 0.5838], ["Cu", "2i", 0.3462, 0.8415, 0.0488], ["Cu", "2i", 0.3791, 0.6102, 0.7534], ["As", "2i", 0.1313, 0.2291, 0.8535], ["As", "2i", 0.4977, 0.7127, 0.4112], ["O", "2i", 0.0043, 0.9288, 0.3426], ["O", "2i", 0.0324, 0.7717, 0.0275], ["O", "2i", 0.1753, 0.437, 0.8163], ["O", "2i", 0.1963, 0.7743, 0.7893], ["O", "2i", 0.2334, 0.3078, 0.4719], ["O", "2i", 0.3421, 0.7215, 0.5355], ["O", "2i", 0.3733, 0.1733, 0.9901], ["O", "2i", 0.3745, 0.5134, 0.2489], ["O", "2i", 0.4997, 0.1144, 0.6914]]}}, "notes_on_the_results": {"notes": ["Through their 5 O, Cu1 and Cu4 each share edges with 3 Cu, and corners with 1 Cu (Cu–O–Cu 115°) and 4 As. Through its 6 O, Cu2 shares edges with 3 Cu, and corners with 2 Cu (Cu–O–Cu 109 to 145°) and 5 As. Through its 4 O, Cu3 shares edges with 2 Cu, and corners with 2 Cu (Cu–O–Cu 109 to 145°) and 3 As. Through its 4 O, each As shares corners with 8 Cu.", "Another structure of this formula, a measured one (COD 9017477) in space group Pnma, is level with the crystal, and has nearly the same volume.", "The relaxed crystal is itself among the listed phases, one from the Materials Project, and the Materials Project or the COD lists a sample in its space group.", "Without a U, the gap in r²SCAN of a compound with moments on an open d shell can be several times too narrow."]}, "run_times": {"relaxation_and_ground_state": ["The learned potential PET-MAD, first guess at the structure, which DFT may not use (30 atoms): 21 s on 4 vCPUs (Intel Xeon).", "r²SCAN single point, 60 runs: from 12 s (30 atoms, 60 k-points, light settings) to 77 s (30 atoms, 128 k-points, spin-polarised) on 16 vCPUs (AMD EPYC), summing to 32 min.", "r²SCAN relaxation, 5 runs (spin-polarised): from 39 s (60 atoms, 18 k-points, 7 steps) to 55 s (30 atoms, 36 k-points, 7 steps) on 16 vCPUs (AMD EPYC), summing to 3.9 min.", "r²SCAN single point with band energies, 2 runs (60 atoms, 64 k-points, spin-polarised): 2.2 min (bands at 29 k-points) and 3.0 min (bands at 68 k-points) on 16 vCPUs (AMD EPYC).", "Together these used 11 vCPU-hours."]}}